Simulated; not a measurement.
{"formula": "CuPO3F·2H2O", "space_group": "P2_1/c", "property": "refractive index and optical absorption", "method": {"name": "r²SCAN+rVV10 by independent particles, moved to HSE06's gap, without excitons, local fields, phonons or spin–orbit coupling", "program": "dft", "known_error": "We have no test on magnets, and in our tests on 54 other crystals with direct gaps over 1.2 eV, it missed the refractive index measured below the gap by 3% on average."}, "notes": ["The onsets share the error of HSE06's gap. In our tests on nine magnetic oxides of copper, HSE06's gap was always wider than the measured one, by 1.4 eV on average.", "Coordinates of k are in the reciprocal axes of the conventional cell.", "The remaining notes are on the crystal's structure and ground state.", "Without a U, the gap in r²SCAN+rVV10 of a compound with moments on an open d shell can be several times too narrow.", "r²SCAN+rVV10 can choose the wrong magnetic order, or give one to a crystal that really has none."], "caution": "Some of these results are doubtful; see the notes after them.", "structure": {"cell": {"a": 7.516, "b": 7.676, "c": 9.07, "beta": 113.58}, "sites": [["Cu", "4e", 0.1152, 0.1861, 0.0526], ["H", "4e", 0.3088, 0.7381, 0.0249], ["H", "4e", 0.4108, -0.0093, 0.1146], ["H", "4e", 0.4423, 0.1705, 0.04], ["H", "4e", 0.497, 0.719, 0.1849], ["P", "4e", 0.0466, 0.5053, 0.817], ["O", "4e", 0.0779, 0.52, 0.6614], ["O", "4e", 0.0802, 0.6774, 0.9066], ["O", "4e", 0.1593, 0.1451, 0.4175], ["O", "4e", 0.3909, 0.1197, 0.1155], ["O", "4e", 0.4396, 0.7136, 0.5854], ["F", "4e", 0.1763, 0.5322, 0.2365]], "relaxed_in": "r²SCAN+rVV10", "starting_structure": "a measured one from the Crystallography Open Database"}, "values": {"refractive_index_at_long_wavelengths": 1.54, "electronic_permittivity": 2.38, "refractive_index_at_589_nm": 1.56, "refractive_index_at_589_nm_by_polarisation": {"nearly perpendicular to the bc plane": 1.51, "at 7° from c": 1.58, "along b": 1.59}, "birefringence_at_long_wavelengths": 0.071, "birefringence_at_589_nm": 0.081, "abbe_number": 43, "onset_of_direct_absorption_at_1_per_μm_eV": 4.4, "onset_above_band_gap_eV": 0.04, "onset_of_direct_absorption_at_10_per_μm_eV": 4.46, "direct_absorption_at_589_nm_per_μm": 0, "efficiency_of_an_ideal_solar_cell_0.5_μm_thick_by_direct_absorption_percent": 0.0}, "ground_state": {"method": "r²SCAN+rVV10", "program": "dft", "energy_above_hull_meV_per_atom": 0, "magnetic_order": "antiferromagnetic"}, "notes_on_the_results": {"notes": ["Every transition is moved up by 2.61 eV, which makes the least direct gap 4.37 eV, as in HSE06. That is also its band gap, to within 0.02 eV.", "The transition across r²SCAN+rVV10's least direct gap, at the zone-boundary point k = (0.5, 0.5, 0), is forbidden or nearly so: its Kane energy 2|p|²/m is under 0.01 eV. No transition at that point up to 3.0 eV higher has a mean Kane energy of 1 eV. But absorption is strong just above that gap, so the transition across the least direct gap doesn't describe the edge.", "Some polarisation reaches 1 per μm at 4.37 eV, and at 4.47 eV all of them do, a spread of 0.09 eV. The first polarisation lies at 25° from c and the last at 7° from a, 49° apart.", "Up to 11 eV, the mean ε₂, smoothed, has peaks of 0.49 at 4.5 eV, 1.3 at 5.2 eV, 0.58 at 7.2 eV and 0.39 at 8.7 eV.", "The shift exceeds the gap that it corrects, so the strength of the absorption near the edge is uncertain. Where that absorption is strong, the index is uncertain too, even at long wavelengths. In a magnet one shift for all transitions is crude, and those within an ion's own shell, which colour many such crystals, are missing. Local fields would lower the index and the absorption most for light polarised perpendicular to its layers. In our tests on four layered semiconductors, that index less the one within the layers was 0.2 to 0.6 too high, so a large birefringence may be half the real one, and a small one many times too small or of the wrong sign."]}, "run_times": {"this_property": ["HSE06 single point with band energies (48 atoms, 20 k-points, bands at 9 k-points, spin-polarised): 6.3 min on 16 vCPUs (AMD EPYC).", "r²SCAN+rVV10 single point with independent-particle optics, 2 runs (48 atoms, 100 k-points, spin-polarised): 2.7 min (1 k-point for the optics, 63 empty bands) and 28 min (116 empty bands) on 16 vCPUs (AMD EPYC).", "Together these used 10 vCPU-hours."]}}